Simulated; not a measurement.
{"formula": "BaYAuTe3", "space_group": "C2/m", "property": "orbital make-up of the electronic states", "method": {"name": "r²SCAN+rVV10, with Löwdin's projections of the states", "program": "our DFT code", "known_error": "In our tests on 61 crystals, our DFT code and VASP agreed within 0.05 eV on a centre and 1 point on a share nine times in ten, but another choice of orbitals often changes a share by 10 to 60% of itself, and typically moves a centre by 0.1 eV, or by 0.3 for an early metal's d and 0.7 for a metal's p."}, "notes": ["Our DFT code projects the states on free atoms' orbitals, made orthogonal by Löwdin's method, and our own script averages over energy, so counts and shares are approximate.", "A shell's centre is the mean energy of the middle 80% of its filled states, over all its element's atoms, and its marks are the means around their 10% and 90% points. Its count includes its share of the bonds, so a formally empty shell has one too.", "Energies are from the valence-band top, and states are counted down to −12 eV, or −17 for Ba 5p, Y 4d, Te 5s and Te 5p. A shell may have gaps between its marks, so its centre is a mean and needn't be a level. Weight in a distant band can pull a mark far out, and the centre too.", "The shares of the highest filled and the lowest empty state are means over any states that are degenerate with them. Those within 0.3 eV can differ, since a flatter band nearby can outweigh that state.", "The empty d shell of Ba is projected on for the shares, and not for the counts.", "The d shells of Ba and Y are wide enough to take in part of the neighbours' states, so their weight in the filled states can be too high.", "These states are calculated without spin–orbit coupling, which would split Au 5d, Ba 5p and Te 5p, and could mix or swap the make-up of the band edges.", "The remaining notes are on the crystal's structure and ground state.", "Without spin–orbit coupling, a narrow gap in r²SCAN+rVV10 of a compound of Sb, Te, Hg or Tl can be too wide as well as too narrow.", "With spin–orbit coupling a gap in r²SCAN+rVV10 is usually too narrow, so it needn't be nearer the real one than the gap without."], "caution": "Some of these results are doubtful; see the notes after them.", "structure": {"cell": {"a": 19.846, "b": 4.451, "c": 9.001, "beta": 100.66}, "sites": [["Ba", "4i", 0.1276, 0, 0.5781], ["Y", "4i", 0.1618, 0, 0.0899], ["Au", "4i", 0.4514, 0, 0.7906], ["Te", "2a", 0, 0, 0], ["Te", "2d", 0, 0.5, 0.5], ["Te", "4i", 0.3151, 0, 0.6694], ["Te", "4i", 0.3232, 0, 0.1331]], "relaxed_in": "r²SCAN+rVV10", "starting_structure": "a calculated one from the Open Quantum Materials Database"}, "values": {"filled_shells": {"Ba 5p": {"electrons_per_atom": 6.0, "centre_eV": -13.44, "lower_mark_eV": -13.7, "upper_mark_eV": -12.5}, "Y 4d": {"electrons_per_atom": 1.9, "centre_eV": null, "lower_mark_eV": null, "upper_mark_eV": -1.3}, "Au 5d": {"electrons_per_atom": 9.8, "centre_eV": -3.95, "lower_mark_eV": -4.8, "upper_mark_eV": -2.2}, "Te 5s": {"electrons_per_atom": 1.8, "centre_eV": -11.0, "lower_mark_eV": -11.9, "upper_mark_eV": -9.1}, "Te 5p": {"electrons_per_atom": 4.9, "centre_eV": -2.51, "lower_mark_eV": -4.7, "upper_mark_eV": -1.0}}, "shares_within_0.3_eV_of_the_valence_band_top_percent": {"Te 5p": 68, "Au 5d": 18, "Y 4d": 7, "Ba 5d": 2, "the rest": 3}, "shares_within_0.3_eV_of_the_conduction_band_bottom_percent": {"Te 5p": 30, "Ba 5d": 7, "Y 4d": 5, "Au 5d": 4, "Te 5s": 3, "the rest": 51}, "shares_of_the_highest_filled_state_percent": {"Te 5p": 71, "Au 5d": 19, "Y 4d": 6, "Ba 5d": 2, "the rest": 2}, "shares_of_the_lowest_empty_state_percent": {"Te 5p": 18, "Ba 5d": 14, "Te 5s": 12, "Au 5d": 2, "Y 4d": 1, "the rest": 53}}, "ground_state": {"method": "r²SCAN+rVV10", "program": "our DFT code", "energy_above_hull_meV_per_atom": 89, "magnetic_order": "none"}, "notes_on_the_results": {"notes": ["Part of Y 4d lies far down, among the s bands, which pull its lower mark down to −9.4 eV, and can pull its centre too, which comes out at −3.16 eV, so neither is given as a value.", "The highest energy at which Ba 5p holds most of the states is −13.19 eV, and the next band begins 1.25 eV above that.", "The rest of the states lies in shells that aren't named, such as most elements' outer s, or in no orbital, as between the atoms. At the conduction-band bottom it is so large that the named shells are a poor description. Most metals' empty p shells aren't projected on, so their neighbours' counts and shares take in part of that weight.", "The remaining notes are on the crystal's structure and ground state.", "The crystal lies 89 meV per atom above another structure of this formula, one from Alexandria in space group Cmcm."]}, "run_times": {"this_property": ["Our DFT code, r²SCAN+rVV10 single point with density of states, 2 runs (12 atoms, 196 k-points, 1,183-point k-mesh for the density of states): 2.6 min each on 16 vCPUs (Intel Xeon).", "Of these, the runs added for the analysis of the shells (methods run: r²SCAN+rVV10) used 42 vCPU-minutes.", "Of these, the runs added for the analysis of the band edges (methods run: r²SCAN+rVV10) used 42 vCPU-minutes.", "A calculation may also rest on runs that weren't added for it."]}}